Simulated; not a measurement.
{"formula": "LiCoInF6", "space_group": "P4_2nm", "property": "band gap and magnetic moments under pressure", "method": {"name": "r²SCAN+U (U = 2.3 eV on Co), from cells of slightly less and more volume with the shape and atoms relaxed, at 0 K", "program": "dft", "known_error": "In our tests of r²SCAN on nine mostly stiff crystals without moments, the gap's dE/d ln V was on average 1.0 eV from the measured one and its dE/dP 7 meV per GPa, though a soft crystal's error per GPa can be many times that, and those tests say nothing of a magnet's slopes."}, "notes": ["The remaining notes are on the crystal's structure and ground state.", "In our tests on five chlorides and bromides, the gap in r²SCAN with a U was up to 1.5 eV too narrow. We have tested no fluoride, whose gap may be several eV too narrow.", "r²SCAN+U can choose the wrong magnetic order, or give one to a crystal that really has none."], "caution": "Some of these results are doubtful; see the notes after them.", "values": {"gap_slope_with_pressure_meV_per_GPa": 7.2, "gap_slope_with_log_volume_eV": -0.56, "least_direct_gap_slope_with_log_volume_eV": -0.56, "log_moment_slope_with_log_volume": -0.01, "hydrostatic_bulk_modulus_GPa": 76.7}, "structure": {"cell": {"a": 4.759, "c": 9.519}, "sites": [["Li", "2a", 0, 0, 0], ["Co", "2a", 0, 0, 0.331], ["In", "2a", 0, 0, 0.6648], ["F", "4c", 0.1915, 0.1915, 0.1639], ["F", "4c", 0.1982, 0.1982, 0.4961], ["F", "4c", 0.1993, 0.1993, 0.8325]], "relaxed_in": "r²SCAN+U (U = 2.3 eV on Co)", "starting_structure": "a calculated one from the Alexandria database"}, "ground_state": {"method": "r²SCAN+U", "program": "dft", "energy_above_hull_meV_per_atom": 7, "band_gap_eV": 3.57, "magnetic_order": "antiferromagnetic", "kind_of_order_is_decided_in_this_method": false}, "notes_on_the_results": {"notes": ["With 2% less and more volume (steps of 0.02 in ln V), and the shape and atoms relaxed, in the same magnetic order, the pressure changes by +1.61 and −1.46 GPa, which is a bulk modulus of 76.7 GPa. Each 1% of volume changes a by 0.38% and c by 0.25%.", "The r²SCAN+U gap changes by +12 meV when squeezed and by −10 meV when stretched, so dE/d ln V is −0.56 eV and dE/dP is 7.2 meV per GPa.", "The gap stays direct, so the least direct gap has nearly the same slope.", "The integral of the spin density's size, which is 0.34 μB per atom, changes by +0.02% when squeezed and by −0.02% when stretched, so d ln m/d ln V is −0.01.", "A slope of under 1 eV in the volume is within the method's error, so even its sign is unsure.", "The remaining notes are on the crystal's structure and ground state.", "The magnetic order is undecided, since the lowest states are too close to rank with confidence.", "The gap depends on the order: in r²SCAN+U and on the same k-points, another state, with a net moment of 3.0 μB per formula unit, has a gap that is 0.10 eV narrower."]}, "run_times": {"this_property": ["r²SCAN+U relaxation in a fixed cell, 7 runs (36 atoms, 90 k-points, spin-polarised): from 89 s (2 steps) to 4.4 min (4 steps) on 16 vCPUs (Intel Xeon), summing to 20 min.", "r²SCAN+U single point with band energies, 3 runs (36 atoms, 90 k-points, bands at 80 k-points, spin-polarised): 98 s to 2.8 min each on 16 vCPUs (Intel Xeon), summing to 6.5 min.", "Together these used 7.1 vCPU-hours."]}}